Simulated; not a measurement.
{"formula": "LaMg2GeSi", "space_group": "I4mm", "property": "Bader charges", "method": {"name": "r²SCAN, with Bader's analysis of the density", "program": "our DFT code", "known_error": "In our tests on over 100 crystals, our DFT code's and VASP's mean charges of an element differed by 0.01 e in the median, and by about 0.3 e at most, in perchlorates, where our DFT code's match a calculation with all the electrons."}, "notes": ["A Bader charge is not an oxidation state: in a salt it's usually smaller, and in an alloy it also counts how the atoms share the space.", "Our own script averages the atoms' charges, and gives any maximum of the density on a bond between two like atoms of a non-metal or metalloid to those atoms.", "Electrons between the atoms, as in an electride, count as an atom's unless the density has a maximum there."], "structure": {"cell": {"a": 4.356, "c": 11.588}, "sites": [["La", "2a", 0, 0, 0], ["Mg", "4b", 0, 0.5, 0.2478], ["Ge", "2a", 0, 0, 0.3922], ["Si", "2a", 0, 0, 0.6069]], "relaxed_in": "r²SCAN", "starting_structure": "a calculated one from the Open Quantum Materials Database"}, "values": {"mean_charges_e": {"La": 1.41, "Mg": 1.5, "Ge": -2.2, "Si": -2.21}, "mean_basin_volumes_Å3": {"La": 24.6, "Mg": 6.9, "Ge": 35.9, "Si": 35.7}}, "ground_state": {"method": "r²SCAN", "program": "our DFT code", "energy_above_hull_meV_per_atom": 30, "magnetic_order": "none"}, "run_times": {"this_property": ["Our DFT code, r²SCAN single point with Bader charges (5 atoms, 864 k-points): 17 s on 4 vCPUs (AMD EPYC)."]}}